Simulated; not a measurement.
{"formula": "AsTeSe", "space_group": "C2/m", "property": "phonon spectrum", "method": {"name": "harmonic phonons by finite displacements in r²SCAN+rVV10", "program": "Our DFT code for the forces and phonopy 4.13 for the interpolation, with our own scripts for the force constants and sums", "known_error": "In our tests of r²SCAN, 11 of 136 crystals with a measured structure had an imaginary mode, and in 7 crystals whose lowest mode was at 20i to 73i cm⁻¹, VASP's lay within 9 cm⁻¹ of it."}, "notes": ["The force constants are from frozen waves at 14 distinct wavevectors, on a superlattice that is at least 15 Å across.", "The LO–TO splitting is from Born charges and ε∞ found by perturbation theory in our DFT code with r²SCAN.", "The optical frequencies at Γ are without the shift of the longitudinal modes.", "The zone's boundary is listed only where a wave doubles the cell.", "The dispersion's lines are in the reciprocal axes of the conventional cell, and run from Γ up to the wave that doubles the primitive cell. A point with * is interpolated, which is least sure for the lowest branches, and can make a real mode imaginary. At ζ = 0 the longitudinal modes have their shift for that direction.", "A negative frequency is an imaginary one.", "Wavevectors q are in the reciprocal axes of the conventional cell.", "The values leave out spin–orbit coupling.", "The remaining notes are on the crystal's structure and ground state.", "The ground state's two gaps alone don't show whether spin–orbit coupling has inverted the bands.", "With spin–orbit coupling a gap in r²SCAN+rVV10 is usually too narrow, unless the bands are inverted, so it needn't be nearer the real one than the gap without."], "caution": "Some of these results are doubtful; see the notes after them.", "structure": {"cell": {"a": 11.079, "b": 3.993, "c": 7.98, "beta": 106.28}, "sites": [["As", "4i", 0.1272, 0, 0.3415], ["Te", "4i", 0.373, 0, 0.9167], ["Se", "4i", 0.3496, 0, 0.4028]], "relaxed_in": "r²SCAN+rVV10", "starting_structure": "a calculated one from the Alexandria database"}, "values": {"has_imaginary_modes": true, "most_imaginary_frequency_cm-1": -53, "most_imaginary_at": "q = (1, 0, 1/2)", "highest_frequency_cm-1": 281, "optical_frequencies_at_gamma_cm-1": [-44, 50, 58, 59, 68, 94, 114, 119, 131, 139, 149, 169, 188, 261, 276], "highest_longitudinal_frequency_at_gamma_cm-1": 279, "frequencies_at_zone_boundary_cm-1": {"q = (1, 0, 1/2)": [-53, 22, 29, 33, 50, 54, 54, 86, 97, 113, 118, 132, 136, 163, 164, 188, 268, 279], "q = (0, 0, 1/2)": [-27, 14, 27, 32, 60, 60, 69, 82, 106, 112, 118, 123, 132, 172, 175, 199, 260, 277], "q = (1, 0, 0)": [-26, -6, 26, 42, 65, 67, 73, 77, 104, 110, 120, 125, 135, 157, 170, 199, 268, 281], "q = (1/2, 1/2, 1/2)": [10, 55, 56, 71, 71, 81, 81, 93, 96, 107, 109, 122, 134, 151, 152, 184, 267, 271], "q = (1/2, 1/2, 0)": [21, 47, 61, 64, 68, 74, 85, 89, 99, 105, 105, 125, 136, 144, 165, 189, 268, 271]}, "dispersion_cm-1": {"(ζ, 0, 0)": {"ζ = 0": [-44, 0, 0, 0, 50, 58, 59, 68, 94, 114, 119, 131, 139, 161, 169, 188, 261, 279], "ζ = 1/4*": [-34, 10, 13, 25, 48, 52, 60, 74, 95, 113, 120, 130, 139, 161, 170, 188, 262, 280], "ζ = 1/2": [-26, 19, 27, 43, 49, 50, 64, 79, 96, 111, 120, 129, 137, 160, 171, 192, 264, 281], "ζ = 3/4*": [-27, 16, 24, 43, 60, 64, 67, 79, 101, 110, 120, 127, 136, 158, 170, 197, 267, 281], "ζ = 1": [-26, -6, 26, 42, 65, 67, 73, 77, 104, 110, 120, 125, 135, 157, 170, 199, 268, 281]}, "(0, ζ, 0)": {"ζ = 0": [0, 0, 0, 50, 58, 59, 68, 94, 114, 119, 131, 139, 149, 156, 169, 188, 261, 276], "ζ = 1/4*": [28, 40, 54, 62, 68, 74, 90, 94, 112, 113, 120, 130, 136, 138, 168, 185, 263, 275], "ζ = 1/2": [35, 37, 58, 67, 70, 74, 84, 91, 97, 103, 107, 126, 136, 146, 162, 188, 268, 271], "ζ = 3/4*": [39, 43, 55, 64, 70, 72, 83, 106, 111, 114, 116, 122, 123, 143, 144, 184, 268, 276], "ζ = 1": [-26, -6, 26, 42, 65, 67, 73, 77, 104, 110, 120, 125, 135, 157, 170, 199, 268, 281]}, "(0, 0, ζ)": {"ζ = 0": [-44, 0, 0, 0, 50, 58, 59, 68, 94, 114, 120, 131, 139, 169, 186, 188, 261, 277], "ζ = 1/8*": [-40, 10, 10, 19, 49, 52, 62, 73, 95, 114, 119, 130, 138, 170, 183, 191, 261, 277], "ζ = 1/4*": [-36, 18, 28, 33, 46, 48, 66, 79, 98, 113, 119, 128, 136, 171, 179, 195, 260, 277], "ζ = 3/8*": [-32, 24, 25, 33, 54, 55, 69, 82, 103, 112, 118, 125, 133, 172, 176, 198, 260, 277], "ζ = 1/2": [-27, 14, 27, 32, 60, 60, 69, 82, 106, 112, 118, 123, 132, 172, 175, 199, 260, 277]}}, "density_of_states": {"bin_width_cm-1": 20, "percent_of_modes": [1, 7, 12, 15, 11, 15, 12, 7, 3, 6, 0, 0, 0, 11, 0], "percent_imaginary": 0.6}, "mean_frequency_cm-1": null, "zero_point_energy_meV_per_atom": null, "vibrational_entropy_J_per_K_mol_atoms": null, "isochoric_heat_capacity_J_per_K_mol_atoms": null}, "ground_state": {"method": "r²SCAN+rVV10", "program": "our DFT code", "energy_above_hull_meV_per_atom": 38, "magnetic_order": "none"}, "notes_on_the_results": {"notes": ["There are imaginary modes at 6 of the 14 wavevectors that were calculated. The lowest calculated mode is 53i cm⁻¹ at q = (1, 0, 1/2). It has 73% of its kinetic energy on As and 22% on Se, and moves the atoms mostly along b. As moves furthest. So the crystal would distort at 0 K, unless zero-point motion prevents it. Heat can make such a structure stable, which harmonic phonons can't show.", "The sums over the modes don't count as values, since they need every mode to be real. With every imaginary mode, which is 0.6% of all, taken as a real one of the same size, the sums over the zone give a mean frequency of 117 cm⁻¹, a zero-point energy of 21.8 meV per atom, and at 298 K an entropy of 44.0 and a heat capacity of 24.1 J/(K·mol of atoms). The lowest gap in the spectrum runs from 202 to 260 cm⁻¹.", "The remaining notes are on the crystal's structure and ground state.", "In r²SCAN+rVV10, a gap as narrow as this crystal's is often half the real one, or less."]}, "run_times": {"this_property": ["Our DFT code, r²SCAN+rVV10 single point (6 atoms, 384 k-points): 19 s on 4 vCPUs (AMD EPYC).", "Our DFT code, r²SCAN+rVV10 single point, 106 runs: from 10 s (6 atoms, 384 k-points) to 85 s (24 atoms, 96 k-points) on 16 vCPUs, summing to 85 min.", "Our DFT code, r²SCAN DFPT permittivity and Born charges with their ground state (6 atoms, 240 k-points, 1,050-point k-mesh for the density and further k-points of its own for the field's response): 88 s on 16 vCPUs (AMD EPYC).", "phonopy, phonon spectrum and thermal properties from given force constants (6 atoms): 3 s on 4 vCPUs (Intel Xeon).", "phonopy, phonon density of states from given force constants (6 atoms): 2 s on 4 vCPUs (Intel Xeon).", "phonopy, phonon dispersion from given force constants (6 atoms): 2 s on 4 vCPUs (Intel Xeon).", "Together these used 23 vCPU-hours."]}}